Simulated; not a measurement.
{"formula": "Tl4USe4", "space_group": "C2/m", "property": "magnetic ground state among collinear orders", "method": {"name": "r²SCAN+rVV10", "program": "dft", "known_error": "On compounds of Ce, Yb and the actinides in our tests, it told rightly whether a magnet has a net moment or is an antiferromagnet in 29 of 41, and gave moments to 30 of 43 that have no magnetic order. Its competing phases and elements may have used any of our builds. Put on one zero, their energies agreed within 0.13 meV per atom in nine of ten, but about one magnetic run in fifty ended in another state."}, "notes": ["The moments are spins alone, and a site's is that within a sphere whose radius is about 0.4 of its atom's shortest bond.", "A label such as Se1 counts that element's sites, in the structure's order.", "A partly filled 5f shell has several states in r²SCAN, and a calculation can end in one that is up to 0.1 eV per atom above the lowest, with another gap and another ranking of the magnetic orders.", "The moments on uranium are the spins alone, without the orbital moment, which opposes the spin and is usually as large or larger. The real moments on uranium, and their order, may be quite different, or they may vanish.", "r²SCAN puts the filled 5f levels of uranium too high and the empty ones too low, so the real gap may be much wider than r²SCAN's. The ground state leaves out spin–orbit coupling, which may narrow or close its gap."], "caution": "Some of these results are doubtful; see the notes after them.", "values": {"magnetic_order": "ferromagnetic", "kind_of_order_is_decided_in_this_method": false, "net_moment_μB_per_formula_unit": 2.0, "magnetisation_T": 0.085, "site_moments_μB": {"U": 2.0, "Se1": -0.05, "Se2": -0.04}, "list_of_orders": [{"order": "spins opposed in none of the U–U pairs at 4.27 Å, none at 7.37 Å and all at 9.45 Å", "energy_meV_per_magnetic_atom": -0.1}, {"order": "parallel spins", "energy_meV_per_magnetic_atom": 0}, {"order": "spins opposed in all of the U–U pairs at 4.27 Å, half at 7.37 Å and half at 9.45 Å", "energy_meV_per_magnetic_atom": 0.6}, {"order": "spins opposed in none of the U–U pairs at 4.27 Å, all at 7.37 Å and none at 9.45 Å", "energy_meV_per_magnetic_atom": 0.8}]}, "structure": {"cell": {"a": 14.103, "b": 4.273, "c": 10.572, "beta": 120.98}, "sites": [["Tl", "4i", 0.1875, 0, 0.76], ["Tl", "4i", 0.4211, 0, 0.5994], ["U", "2a", 0, 0, 0], ["Se", "4i", 0.1715, 0, 0.2955], ["Se", "4i", 0.3923, 0, 0.0603]], "relaxed_in": "r²SCAN+rVV10", "starting_structure": "a calculated one from the Alexandria database"}, "ground_state": {"method": "r²SCAN+rVV10", "program": "dft", "energy_above_hull_meV_per_atom": 0}, "notes_on_the_results": {"notes": ["By their coarse meshes of k-points, the list's energies can be several meV off.", "The magnetic order is undecided, since the lowest states are too close to rank with confidence. One of them has opposed spins and no net moment, and the values are for another.", "No state is clearly lower than this one, of those found from six collinear starts. The list's distances and energies, per U, are from rougher runs with fewer k-points, on the structure relaxed from parallel spins. With the two compared states relaxed and with the full k-points, the best other state lies 0.1 meV per U lower. That is so slight that parallel spins are shown by convention. In the rougher runs, an opposed order at +0.6 meV per U has a gap in r²SCAN+rVV10 that is 0.24 eV wider than parallel spins'. The list leaves out further states, from +0.9 up.", "Its bands and formation energy have no values with spin–orbit coupling, since the further runs for that didn't find the crystal's gap again, even without the coupling.", "The sizes of their spin moments in μB with the coupling, and in brackets without it, are: U 1.87 (2.02), net 1.89 (2.00) per formula unit."]}}